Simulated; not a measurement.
{"formula": "SrCaZnSbAs", "space_group": "Cmc2_1", "property": "band gap under pressure", "method": {"name": "r²SCAN+rVV10, from cells of slightly less and more volume with the shape and atoms relaxed, at 0 K", "program": "dft", "known_error": "In our tests of r²SCAN on nine mostly stiff crystals without moments, the gap's dE/d ln V was on average 1.0 eV from the measured one and its dE/dP 7 meV per GPa, though a soft crystal's error per GPa can be many times that."}, "notes": ["The slopes leave out spin–orbit coupling, which can change them.", "The remaining notes are on the crystal's structure and ground state.", "Without spin–orbit coupling, a narrow gap in r²SCAN+rVV10 of a compound of Sb, Te, Hg or Tl can be too wide as well as too narrow."], "values": {"gap_slope_with_pressure_meV_per_GPa": null, "gap_slope_with_log_volume_eV": null, "least_direct_gap_slope_with_log_volume_eV": -1.46, "hydrostatic_bulk_modulus_GPa": 45.4}, "structure": {"cell": {"a": 4.392, "b": 16.537, "c": 7.512}, "sites": [["Sr", "4a", 0, 0.2175, 0], ["Ca", "4a", 0, 0.0285, 0.3551], ["Zn", "4a", 0, 0.4101, 0.1962], ["Sb", "4a", 0, 0.4305, 0.5681], ["As", "4a", 0, 0.1596, 0.609]], "relaxed_in": "r²SCAN+rVV10", "starting_structure": "a calculated one from the Open Quantum Materials Database"}, "ground_state": {"method": "r²SCAN+rVV10", "program": "dft", "energy_above_hull_meV_per_atom": 21, "band_gap_eV": 0.69, "band_gap_with_spin_orbit_eV": 0.61, "magnetic_order": "none"}, "notes_on_the_results": {"notes": ["With 2% less and more volume (steps of 0.02 in ln V), and the shape and atoms relaxed, the pressure changes by +0.94 and −0.87 GPa, which is a bulk modulus of 45.4 GPa. Each 1% of volume changes a by 0.20%, b by 0.34% and c by 0.46%.", "The r²SCAN+rVV10 gap changes by −30 meV when squeezed and by −6 meV when stretched. Those make no single slope, as the bottom of the conduction bands moves to another k-point when stretched. The squeezed side alone gives a dE/d ln V of 1.49 eV and the stretched side −0.31, and neither counts as a result.", "The least direct gap changes by +27 meV when squeezed and by −32 meV when stretched, so its dE/d ln V is −1.46 eV and its dE/dP is 32.1 meV per GPa."]}, "run_times": {"this_property": ["r²SCAN+rVV10 relaxation in a fixed cell, 6 runs (10 atoms, 160 k-points): from 12 s (1 step) to 23 s (4 steps) on 16 vCPUs (AMD EPYC), summing to 1.8 min.", "r²SCAN+rVV10 single point with band energies, 3 runs (10 atoms, bands at 26 k-points): from 20 s (80 k-points) to 22 s (120 k-points) on 4 vCPUs (AMD EPYC), summing to 63 s.", "Together these used 34 vCPU-minutes."]}}